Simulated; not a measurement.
{"formula": "HfSbS", "space_group": "C2/m", "property": "Mössbauer parameters", "of": {"nucleus": "121Sb"}, "method": {"name": "r²SCAN", "program": "dft", "known_error": "In our tests its isomer shifts missed 16 measured ones by 0.5 mm/s on average, and its quadrupole couplings missed 83 measured ones of various elements, three of them Sb's, by 10% in the median."}, "notes": ["The parameters are for atoms at rest. Velocities are for the γ ray of 37.13 keV. The coupling is eQVzz, for the ground level's tabulated quadrupole moment Q of −543 mb (Stone, IAEA, INDC(NDS)-0833, 2021).", "The isomer shift is against InSb, from the density at the nucleus by a straight line that is fitted to the measured shifts of 16 sites. In our tests that line put InSb itself at +0.47 mm/s, and not at zero. How well it ranks similar crystals hasn't been tested.", "Spin–orbit coupling is left out, which can move the gradients at and beside Hf and Sb. In our tests it moved some heavy elements' by next to nothing, and Bi's in Bi₂Se₃ by over half."], "structure": {"cell": {"a": 13.638, "b": 3.58, "c": 6.084, "beta": 107.87}, "sites": [["Hf", "4i", 0.1462, 0, 0.0741], ["Sb", "4i", 0.4926, 0, 0.7426], ["S", "4i", 0.2224, 0, 0.7435]], "relaxed_in": "r²SCAN", "starting_structure": "a calculated one from the Alexandria database"}, "values": {"sites": {"Sb": {"isomer_shift_mm_per_s": -0.82, "quadrupole_coupling_mm_per_s": 10.81, "Vzz_1e21_V_per_m2": -24.7, "asymmetry": 0.73, "Vzz_axis": "at 48° to its shortest bond (to Hf)"}}}, "ground_state": {"method": "r²SCAN", "program": "dft", "energy_above_hull_meV_per_atom": 80, "magnetic_order": "none"}, "notes_on_the_results": {"notes": ["By Löwdin's projections, Sb's valence shell holds 1.66 s and 3.46 p electrons, of which the p orbital along the axis of Vzz holds 1.30 electrons, and the two across it 1.08 each on average. These counts move charge from anions to cations, so they compare only between sites with like neighbours, and to about 0.03 electron. In our tests such counts followed large changes of a gradient, but not always those of about 10%. In a few test crystals an s electron was worth about −19 mm/s of shift, and a p electron +1."]}, "run_times": {"this_property": ["r²SCAN single point with electric field gradients, 2 runs (6 atoms): 17 s (3,000 k-points) and 22 s (1,440 k-points) on 16 vCPUs.", "r²SCAN single point (6 atoms, 648 k-points): 63 s on 4 vCPUs (Intel Xeon).", "Together these used 15 vCPU-minutes."]}}